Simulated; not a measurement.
{"formula": "NaPd3Sn2", "space_group": "P6mm", "property": "Mössbauer parameters", "of": {"nucleus": "119Sn"}, "method": {"name": "r²SCAN", "program": "dft", "known_error": "In our tests its isomer shifts missed 27 measured ones by 0.12 mm/s on average, and its splittings were typically a quarter off, and too large for tin(II)."}, "notes": ["The parameters are for atoms at rest. Velocities are for the γ ray of 23.87 keV. The splitting has the sign of eQVzz, for the excited level's tabulated quadrupole moment Q of −132 mb (Stone, IAEA, INDC(NDS)-0833, 2021).", "The isomer shift is against CaSnO₃ or SnO₂, from the density at the nucleus by a straight line that is fitted to the measured shifts of 27 sites. How well it ranks similar crystals hasn't been tested.", "Spin–orbit coupling is left out, which can move the gradients at and beside Sn. In our tests it moved some heavy elements' by next to nothing, and Bi's in Bi₂Se₃ by over half."], "caution": "The crystal's structure or ground state is in some doubt; see the notes after the results.", "values": {"sites": {"Sn": {"isomer_shift_mm_per_s": 1.71, "quadrupole_splitting_mm_per_s": 1.64, "Vzz_1e21_V_per_m2": -19.8, "asymmetry": 0, "Vzz_axis": "along c"}}}, "structure": {"cell": {"a": 5.753, "c": 4.272}, "sites": [["Na", "1a", 0, 0, 0], ["Pd", "3c", 0.5, 0, 0.2193], ["Sn", "2b", "1/3", "2/3", 0.7181]], "relaxed_in": "r²SCAN", "starting_structure": "a calculated one from the Materials Project"}, "ground_state": {"method": "r²SCAN", "program": "dft", "energy_above_hull_meV_per_atom": 0, "magnetic_order": "none"}, "notes_on_the_results": {"notes": ["By Löwdin's projections, Sn's valence shell holds 1.40 s and 2.82 p electrons, of which the p orbital along the axis of Vzz holds 1.07 electrons, and the two across it 0.87 each on average. These counts move charge from anions to cations, so they compare only between sites with like neighbours, and to about 0.03 electron. In our tests an imbalance of under 0.2 electron followed the gradient poorly. In a few test crystals an s electron was worth about +3.6 mm/s of shift, and a p electron −0.4.", "The remaining notes are on the crystal's structure and ground state.", "Learned potentials relaxed some other structures of this formula and put them higher, and DFT didn't calculate them, so one may still be lower."]}, "run_times": {"this_property": ["r²SCAN single point with electric field gradients, 2 runs (6 atoms): 51 s (1,815 k-points) and 55 s (3,724 k-points) on 4 vCPUs (Intel Xeon).", "r²SCAN single point (6 atoms, 972 k-points): 49 s on 4 vCPUs (Intel Xeon).", "Together these used 10 vCPU-minutes."]}}